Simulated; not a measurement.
{"series": "On LaCl₃(10-10), one La atom takes one OH after another", "what_changes": "their number", "about": "These values are gathered from the members' own records, and the series may have further members that aren't given here. A pair of members is compared in the methods that have both. The methods disagree on it if two put it in opposite orders, each by more than any stated margin, and it's otherwise too close to tell if one is within that margin. Signs are counted likewise. A percentage is null where the mean size is within the margin. Agreement between methods doesn't show that they're right.", "quantities": [{"quantity": "the energy to take up the last ligand from its acid, in eV", "methods_and_checks": ["A model of a step in thermal atomic layer etching. Materials and reagents are varied systematically, so this pair needn't be a known or workable etch. Each value is the energy of its equation's right side less the left, so a large positive one is a very unfavourable step. What isn't in square brackets is a gas. Each gas is the one written molecule, though some would condense or form dimers, as those of Al and Ga do strongly. Plane-wave PAW DFT, with no zero-point terms. Learned potentials proposed the structures, r²SCAN+rVV10 converged them, and any other method is a single point on those. RPBE has no dispersion term, so can put a state that dispersion binds, as it does a large adsorbed molecule, far too high. This sort missed our check against the temperatures at which chlorosilanes and TiCl₄ begin to etch fluoride powders, which tests only an order. Over 17 cases, the energy of an atom's whole removal from one flat face in r²SCAN+rVV10 put 28 of 38 like pairs (74%) in the measured order, where the mark was 75% and chance gives 50%. Those cases rest on seven slabs, and no other ligand or sort of surface was tested. With two or more ligands on the atom, one search alone can miss a far lower form. "], "members": [{"member": "1", "note": "[surface] + H₂O → [La with 1 OH] + HCl.", "r²SCAN+rVV10": 0.35, "HSE06-D3(BJ)": 0.49, "rev-vdW-DF2": 0.33, "RPBE": 0.23, "ωB97M-V": 0.37}, {"member": "2", "note": "[La with 1 OH] + H₂O → [La with 2 OH] + HCl. With 2 OH, 1 OH lies under the surface, and no way there was calculated. So that state's energy isn't that of binding on top.", "r²SCAN+rVV10": 0.27, "HSE06-D3(BJ)": 0.43, "rev-vdW-DF2": 0.26, "RPBE": 0.13, "ωB97M-V": 0.29}, {"member": "3", "note": "[La with 2 OH] + H₂O → [La with 3 OH] + HCl. With 2 OH, 1 OH lies under the surface, and no way there was calculated. So that state's energy isn't that of binding on top. With 3 OH, 2 OH lie under the surface, and no way there was calculated. So that state's energy isn't that of binding on top.", "r²SCAN+rVV10": 0.26, "HSE06-D3(BJ)": 0.42, "rev-vdW-DF2": 0.26, "RPBE": 0.15, "ωB97M-V": 0.28}], "agreement": {"margin": 0.03, "all methods but RPBE": {"on_each_member's_sign": {"agree": 3, "disagree": 0}, "on_each_pair's_order": {"agree": 2, "disagree": 0, "too_close_to_tell": 1}}, "all methods": {"on_each_member's_sign": {"agree": 3, "disagree": 0}, "on_each_pair's_order": {"agree": 2, "disagree": 0, "too_close_to_tell": 1}}, "HSE06-D3(BJ) against r²SCAN+rVV10": {"on_each_member's_sign": {"agree": 3, "disagree": 0}, "on_each_pair's_order": {"agree": 2, "disagree": 0, "too_close_to_tell": 1}, "mean_difference": 0.153, "mean_absolute_difference_as_percent_of_the_mean_size": 52.3, "mean_absolute_difference_in_changes_between_members_as_percent_of_their_mean_size": 22.2}, "rev-vdW-DF2 against r²SCAN+rVV10": {"on_each_member's_sign": {"agree": 3, "disagree": 0}, "on_each_pair's_order": {"agree": 2, "disagree": 0, "too_close_to_tell": 1}, "mean_difference": -0.01, "mean_absolute_difference_as_percent_of_the_mean_size": 3.4, "mean_absolute_difference_in_changes_between_members_as_percent_of_their_mean_size": 22.2}, "ωB97M-V against r²SCAN+rVV10": {"on_each_member's_sign": {"agree": 3, "disagree": 0}, "on_each_pair's_order": {"agree": 2, "disagree": 0, "too_close_to_tell": 1}, "mean_difference": 0.02, "mean_absolute_difference_as_percent_of_the_mean_size": 6.8, "mean_absolute_difference_in_changes_between_members_as_percent_of_their_mean_size": 0.0}, "RPBE against r²SCAN+rVV10": {"on_each_member's_sign": {"agree": 3, "disagree": 0}, "on_each_pair's_order": {"agree": 2, "disagree": 0, "too_close_to_tell": 1}, "mean_difference": -0.123, "mean_absolute_difference_as_percent_of_the_mean_size": 42.0, "mean_absolute_difference_in_changes_between_members_as_percent_of_their_mean_size": 33.3}}}, {"quantity": "the energy for the atom to leave with its ligands, in eV", "methods_and_checks": ["A model of a step in thermal atomic layer etching. Materials and reagents are varied systematically, so this pair needn't be a known or workable etch. Each value is the energy of its equation's right side less the left, so a large positive one is a very unfavourable step. What isn't in square brackets is a gas. Each gas is the one written molecule, though some would condense or form dimers, as those of Al and Ga do strongly. Plane-wave PAW DFT, with no zero-point terms. Learned potentials proposed the structures, r²SCAN+rVV10 converged them, and any other method is a single point on those. RPBE has no dispersion term, so can put a state that dispersion binds, as it does a large adsorbed molecule, far too high. This sort missed our check against the temperatures at which chlorosilanes and TiCl₄ begin to etch fluoride powders, which tests only an order. Over 17 cases, the energy of an atom's whole removal from one flat face in r²SCAN+rVV10 put 28 of 38 like pairs (74%) in the measured order, where the mark was 75% and chance gives 50%. Those cases rest on seven slabs, and no other ligand or sort of surface was tested. With two or more ligands on the atom, one search alone can miss a far lower form. "], "members": [{"member": "1", "note": "[La with 1 OH] → [vacancy] + LaCl₂(OH).", "r²SCAN+rVV10": 5.12, "HSE06-D3(BJ)": 5.18, "rev-vdW-DF2": 4.63, "RPBE": 2.48, "ωB97M-V": 5.55}, {"member": "2", "note": "[La with 2 OH] → [vacancy] + LaCl(OH)₂. With 2 OH, 1 OH lies under the surface, and no way there was calculated. So that state's energy isn't that of binding on top.", "r²SCAN+rVV10": 5.53, "HSE06-D3(BJ)": 5.46, "rev-vdW-DF2": 4.96, "RPBE": 2.98, "ωB97M-V": 5.91}, {"member": "3", "note": "[La with 3 OH] → [vacancy] + La(OH)₃. With 3 OH, 2 OH lie under the surface, and no way there was calculated. So that state's energy isn't that of binding on top.", "r²SCAN+rVV10": 6.1, "HSE06-D3(BJ)": 5.91, "rev-vdW-DF2": 5.43, "RPBE": 3.6, "ωB97M-V": 6.43}], "agreement": {"margin": 0.03, "all methods but RPBE": {"on_each_member's_sign": {"agree": 3, "disagree": 0}, "on_each_pair's_order": {"agree": 3, "disagree": 0}}, "all methods": {"on_each_member's_sign": {"agree": 3, "disagree": 0}, "on_each_pair's_order": {"agree": 3, "disagree": 0}}, "HSE06-D3(BJ) against r²SCAN+rVV10": {"on_each_member's_sign": {"agree": 3, "disagree": 0}, "on_each_pair's_order": {"agree": 3, "disagree": 0}, "mean_difference": -0.0667, "mean_absolute_difference_as_percent_of_the_mean_size": 1.9, "mean_absolute_difference_in_changes_between_members_as_percent_of_their_mean_size": 25.5}, "rev-vdW-DF2 against r²SCAN+rVV10": {"on_each_member's_sign": {"agree": 3, "disagree": 0}, "on_each_pair's_order": {"agree": 3, "disagree": 0}, "mean_difference": -0.577, "mean_absolute_difference_as_percent_of_the_mean_size": 10.3, "mean_absolute_difference_in_changes_between_members_as_percent_of_their_mean_size": 18.4}, "ωB97M-V against r²SCAN+rVV10": {"on_each_member's_sign": {"agree": 3, "disagree": 0}, "on_each_pair's_order": {"agree": 3, "disagree": 0}, "mean_difference": 0.38, "mean_absolute_difference_as_percent_of_the_mean_size": 6.8, "mean_absolute_difference_in_changes_between_members_as_percent_of_their_mean_size": 10.2}, "RPBE against r²SCAN+rVV10": {"on_each_member's_sign": {"agree": 3, "disagree": 0}, "on_each_pair's_order": {"agree": 3, "disagree": 0}, "mean_difference": -2.56, "mean_absolute_difference_as_percent_of_the_mean_size": 45.9, "mean_absolute_difference_in_changes_between_members_as_percent_of_their_mean_size": 14.3}}}, {"quantity": "the energy of the whole removal from this site, in eV", "methods_and_checks": ["A model of a step in thermal atomic layer etching. Materials and reagents are varied systematically, so this pair needn't be a known or workable etch. Each value is the energy of its equation's right side less the left, so a large positive one is a very unfavourable step. What isn't in square brackets is a gas. Each gas is the one written molecule, though some would condense or form dimers, as those of Al and Ga do strongly. Plane-wave PAW DFT, with no zero-point terms. Learned potentials proposed the structures, r²SCAN+rVV10 converged them, and any other method is a single point on those. RPBE has no dispersion term, so can put a state that dispersion binds, as it does a large adsorbed molecule, far too high. This sort missed our check against the temperatures at which chlorosilanes and TiCl₄ begin to etch fluoride powders, which tests only an order. Over 17 cases, the energy of an atom's whole removal from one flat face in r²SCAN+rVV10 put 28 of 38 like pairs (74%) in the measured order, where the mark was 75% and chance gives 50%. Those cases rest on seven slabs, and no other ligand or sort of surface was tested. With two or more ligands on the atom, one search alone can miss a far lower form. "], "members": [{"member": "1", "note": "[surface] + H₂O → [vacancy] + LaCl₂(OH) + HCl.", "r²SCAN+rVV10": 5.47, "HSE06-D3(BJ)": 5.67, "rev-vdW-DF2": 4.97, "RPBE": 2.71, "ωB97M-V": 5.93}, {"member": "2", "note": "[surface] + 2 H₂O → [vacancy] + LaCl(OH)₂ + 2 HCl.", "r²SCAN+rVV10": 6.15, "HSE06-D3(BJ)": 6.38, "rev-vdW-DF2": 5.56, "RPBE": 3.34, "ωB97M-V": 6.57}, {"member": "3", "note": "[surface] + 3 H₂O → [vacancy] + La(OH)₃ + 3 HCl.", "r²SCAN+rVV10": 6.98, "HSE06-D3(BJ)": 7.24, "rev-vdW-DF2": 6.28, "RPBE": 4.12, "ωB97M-V": 7.38}], "agreement": {"margin": 0.03, "all methods but RPBE": {"on_each_member's_sign": {"agree": 3, "disagree": 0}, "on_each_pair's_order": {"agree": 3, "disagree": 0}}, "all methods": {"on_each_member's_sign": {"agree": 3, "disagree": 0}, "on_each_pair's_order": {"agree": 3, "disagree": 0}}, "HSE06-D3(BJ) against r²SCAN+rVV10": {"on_each_member's_sign": {"agree": 3, "disagree": 0}, "on_each_pair's_order": {"agree": 3, "disagree": 0}, "mean_difference": 0.23, "mean_absolute_difference_as_percent_of_the_mean_size": 3.7, "mean_absolute_difference_in_changes_between_members_as_percent_of_their_mean_size": 4.0}, "rev-vdW-DF2 against r²SCAN+rVV10": {"on_each_member's_sign": {"agree": 3, "disagree": 0}, "on_each_pair's_order": {"agree": 3, "disagree": 0}, "mean_difference": -0.597, "mean_absolute_difference_as_percent_of_the_mean_size": 9.6, "mean_absolute_difference_in_changes_between_members_as_percent_of_their_mean_size": 13.2}, "ωB97M-V against r²SCAN+rVV10": {"on_each_member's_sign": {"agree": 3, "disagree": 0}, "on_each_pair's_order": {"agree": 3, "disagree": 0}, "mean_difference": 0.427, "mean_absolute_difference_as_percent_of_the_mean_size": 6.9, "mean_absolute_difference_in_changes_between_members_as_percent_of_their_mean_size": 4.0}, "RPBE against r²SCAN+rVV10": {"on_each_member's_sign": {"agree": 3, "disagree": 0}, "on_each_pair's_order": {"agree": 3, "disagree": 0}, "mean_difference": -2.81, "mean_absolute_difference_as_percent_of_the_mean_size": 45.3, "mean_absolute_difference_in_changes_between_members_as_percent_of_their_mean_size": 6.6}}}, {"quantity": "the energy of the whole removal from the bulk crystal, in eV", "methods_and_checks": ["A model of a step in thermal atomic layer etching. Materials and reagents are varied systematically, so this pair needn't be a known or workable etch. Each value is the energy of its equation's right side less the left, so a large positive one is a very unfavourable step. What isn't in square brackets is a gas. Each gas is the one written molecule, though some would condense or form dimers, as those of Al and Ga do strongly. Plane-wave PAW DFT, with no zero-point terms. Learned potentials proposed the structures, r²SCAN+rVV10 converged them, and any other method is a single point on those. RPBE has no dispersion term, so can put a state that dispersion binds, as it does a large adsorbed molecule, far too high. This sort missed our check against the temperatures at which chlorosilanes and TiCl₄ begin to etch fluoride powders, which tests only an order. Over 17 cases, the energy of an atom's whole removal from one flat face in r²SCAN+rVV10 put 28 of 38 like pairs (74%) in the measured order, where the mark was 75% and chance gives 50%. Those cases rest on seven slabs, and no other ligand or sort of surface was tested. With two or more ligands on the atom, one search alone can miss a far lower form. "], "members": [{"member": "1", "note": "[La's share of the crystal] + H₂O → LaCl₂(OH) + HCl.", "r²SCAN+rVV10": 4.03, "HSE06-D3(BJ)": 4.22, "rev-vdW-DF2": 3.64, "RPBE": 2.0, "ωB97M-V": 4.28}, {"member": "2", "note": "[La's share of the crystal] + 2 H₂O → LaCl(OH)₂ + 2 HCl.", "r²SCAN+rVV10": 4.72, "HSE06-D3(BJ)": 4.93, "rev-vdW-DF2": 4.23, "RPBE": 2.63, "ωB97M-V": 4.93}, {"member": "3", "note": "[La's share of the crystal] + 3 H₂O → La(OH)₃ + 3 HCl.", "r²SCAN+rVV10": 5.54, "HSE06-D3(BJ)": 5.8, "rev-vdW-DF2": 4.96, "RPBE": 3.4, "ωB97M-V": 5.73}], "agreement": {"margin": 0.03, "all methods but RPBE": {"on_each_member's_sign": {"agree": 3, "disagree": 0}, "on_each_pair's_order": {"agree": 3, "disagree": 0}}, "all methods": {"on_each_member's_sign": {"agree": 3, "disagree": 0}, "on_each_pair's_order": {"agree": 3, "disagree": 0}}, "HSE06-D3(BJ) against r²SCAN+rVV10": {"on_each_member's_sign": {"agree": 3, "disagree": 0}, "on_each_pair's_order": {"agree": 3, "disagree": 0}, "mean_difference": 0.22, "mean_absolute_difference_as_percent_of_the_mean_size": 4.6, "mean_absolute_difference_in_changes_between_members_as_percent_of_their_mean_size": 4.6}, "rev-vdW-DF2 against r²SCAN+rVV10": {"on_each_member's_sign": {"agree": 3, "disagree": 0}, "on_each_pair's_order": {"agree": 3, "disagree": 0}, "mean_difference": -0.487, "mean_absolute_difference_as_percent_of_the_mean_size": 10.2, "mean_absolute_difference_in_changes_between_members_as_percent_of_their_mean_size": 12.6}, "ωB97M-V against r²SCAN+rVV10": {"on_each_member's_sign": {"agree": 3, "disagree": 0}, "on_each_pair's_order": {"agree": 3, "disagree": 0}, "mean_difference": 0.217, "mean_absolute_difference_as_percent_of_the_mean_size": 4.5, "mean_absolute_difference_in_changes_between_members_as_percent_of_their_mean_size": 4.0}, "RPBE against r²SCAN+rVV10": {"on_each_member's_sign": {"agree": 3, "disagree": 0}, "on_each_pair's_order": {"agree": 3, "disagree": 0}, "mean_difference": -2.09, "mean_absolute_difference_as_percent_of_the_mean_size": 43.8, "mean_absolute_difference_in_changes_between_members_as_percent_of_their_mean_size": 7.3}}}]}